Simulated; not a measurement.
{"formula": "Ce2Ir7", "space_group": "R-3m", "property": "magnetic moments under pressure", "method": {"name": "r²SCAN, from cells of slightly less and more volume with the shape and atoms relaxed, at 0 K", "program": "dft", "known_error": "In our tests of r²SCAN on three strongly magnetic metals, the net moment's fall with pressure was within 12% of the measured one in two of them, but three times too small in YFe₂, and in 29 crystals whose d ln m/d ln V was 1 or more, another meta-GGA found no magnetic order in half, and typically differed by a factor of two in the rest."}, "notes": ["The values leave out spin–orbit coupling.", "The remaining notes are on the crystal's structure and ground state.", "r²SCAN leaves the 4f electron of trivalent Ce at the Fermi level, which can make an insulator a metal. A partly filled 4f shell has several states in r²SCAN, and a calculation can end in one that is up to 0.1 eV per atom above the lowest."], "caution": "The crystal's structure or ground state is in some doubt; see the notes after the results.", "values": {"log_moment_slope_with_log_volume": 10.4, "hydrostatic_bulk_modulus_GPa": 233}, "structure": {"cell": {"a": 5.282, "c": 39.457}, "sites": [["Ce", "6c", 0, 0, 0.3535], ["Ce", "6c", 0, 0, 0.4503], ["Ir", "3a", 0, 0, 0], ["Ir", "6c", 0, 0, 0.1111], ["Ir", "6c", 0, 0, 0.2221], ["Ir", "9d", 0.5, 0, 0.5], ["Ir", "18h", 0.166, 0.834, 0.7233]], "relaxed_in": "r²SCAN", "starting_structure": "a calculated one from the Materials Project"}, "ground_state": {"method": "r²SCAN", "program": "dft", "energy_above_hull_meV_per_atom": 9, "magnetic_order": "ferromagnetic", "kind_of_order_is_decided_in_this_method": false}, "notes_on_the_results": {"notes": ["With 2% less and more volume (steps of 0.02 in ln V), and the shape and atoms relaxed, in the same magnetic order, the pressure changes by +4.90 and −4.43 GPa, which is a bulk modulus of 233 GPa. Each 1% of volume changes a by 0.34% and c by 0.33%.", "The integral of the spin density's size, which is 0.05 μB per atom, changes by −19.74% when squeezed and by +21.92% when stretched, so d ln m/d ln V is 10.42. The net moment changes by −0.032 and +0.031 μB per formula unit.", "The remaining notes are on the crystal's structure and ground state.", "The magnetic order is undecided, since the lowest states are too close to rank with confidence. DFT often gives a metal weak moments that the real one lacks, so this one's may not be real."]}, "run_times": {"this_property": ["r²SCAN relaxation in a fixed cell, 5 runs (18 atoms, 392 k-points, spin-polarised): from 2.4 min to 5.9 min (both of those: 3 steps) on 16 vCPUs, summing to 22 min."]}}